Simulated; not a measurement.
{"formula": "Sc2Ni2In", "space_group": "Cmmm", "property": "Bader charges", "method": {"name": "r²SCAN, with Bader's analysis of the density", "program": "our DFT code", "known_error": "In our tests on over 100 crystals, our DFT code's and VASP's mean charges of an element differed by 0.01 e in the median, and by about 0.3 e at most, in perchlorates, where our DFT code's match a calculation with all the electrons."}, "notes": ["A Bader charge is not an oxidation state: in a salt it's usually smaller, and in an alloy it also counts how the atoms share the space.", "Our own script averages the atoms' charges, and gives any maximum of the density on a bond between two like atoms of a non-metal or metalloid to those atoms.", "Electrons between the atoms, as in an electride, count as an atom's unless the density has a maximum there."], "values": {"mean_charges_e": {"Sc": 1.52, "Ni": -1.12, "In": -0.8}, "mean_basin_volumes_Å3": {"Sc": 11.4, "Ni": 17.8, "In": 28.4}}, "structure": {"cell": {"a": 3.732, "b": 13.802, "c": 3.372}, "sites": [["Sc", "4i", 0, 0.1404, 0], ["Ni", "4j", 0, 0.3039, 0.5], ["In", "2c", 0.5, 0, 0.5]], "relaxed_in": "r²SCAN", "starting_structure": "a calculated one from the Open Quantum Materials Database"}, "ground_state": {"method": "r²SCAN", "program": "our DFT code", "energy_above_hull_meV_per_atom": 6, "magnetic_order": "none"}, "run_times": {"this_property": ["Our DFT code, r²SCAN single point with Bader charges (5 atoms, 1,024 k-points): 25 s on 4 vCPUs (AMD EPYC)."]}}